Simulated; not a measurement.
{"material": "amorphous Hf₆₇Sc₂₈Al₅ oxynitride with 50% N", "nominal_atomic_percent": {"Al": 2.03, "Hf": 27.15, "N": 29.74, "O": 29.74, "Sc": 11.35}, "how_its_cells_were_made": "The learned potential PET-MAD-S 1.6 cooled 6 melts of about 98 atoms (starting temperature 4300 to 4400 K) at 95 to 290 K/ps, with its pressure corrected to DFT's, to 45% of their starting temperature, and then to 300 K in a few ps. VASP, in r²SCAN+rVV10 without spin, then relaxed each glass's atoms and volume at 0 K. Springs kept the hot anions from pairing. So fast a quench leaves more disorder than a real glass has, and the composition may really crystallise or unmix.", "cell": "Number 5 of 6. One cell's values scatter about the glass's.", "atoms_in_the_cell": {"Al": 2, "Hf": 26, "N": 29, "O": 28, "Sc": 11}, "structure": {"method": "A learned potential's quench, last relaxed in r²SCAN+rVV10 by our DFT code.", "cubic_cell_side_angstrom": 10.757, "positions_angstrom": {"Al": [[3.61, 5.22, 8.35], [7.45, 9.47, 5.81]], "Hf": [[1.62, 10.71, 8.15], [2.28, 5.37, 0.37], [9.41, 3.29, 4.63], [4.35, 1.18, 3.6], [4.65, 2.11, 8.38], [7.18, 1.45, 9.88], [9.93, 0.25, 5.13], [4.51, 9.76, 5.67], [4.1, 6.03, 2.9], [7.53, 0.71, 2.37], [7.27, 7.37, 8.11], [1.85, 2.85, 2.32], [10.03, 0.35, 0.05], [2.15, 7.52, 6.39], [7.69, 4.28, 7.44], [10.12, 8.61, 8.26], [3.51, 3.82, 5.51], [2.45, 8.81, 3.29], [6.01, 4.82, 10.68], [1.78, 8.54, 0.08], [9.58, 3.43, 1.41], [4.86, 9.74, 8.59], [7.78, 6.07, 2.23], [10.02, 8.79, 2.89], [5.46, 6.68, 5.64], [4.74, 7.67, 0.17]], "N": [[4.17, 5.81, 10.08], [0.05, 3.57, 3.1], [2.35, 4.98, 2.42], [5.64, 5.03, 1.98], [8.85, 7.6, 9.51], [8.45, 1.8, 0.79], [3.53, 8.99, 9.92], [5.58, 3.03, 10.13], [2.84, 9.38, 7.08], [6.64, 7.47, 1.24], [1.49, 7.5, 4.4], [10.25, 2.11, 6.03], [7.33, 2.29, 8.0], [5.83, 1.94, 2.32], [0.51, 7.08, 7.5], [4.93, 0.59, 7.03], [4.47, 7.96, 4.2], [9.12, 9.86, 1.41], [3.23, 7.52, 1.56], [6.06, 10.59, 4.47], [0.62, 9.71, 9.61], [8.5, 9.12, 4.29], [4.72, 5.08, 4.6], [8.54, 10.67, 9.41], [5.38, 0.49, 9.85], [4.31, 3.83, 7.39], [7.25, 6.06, 6.47], [9.65, 6.73, 2.94], [5.98, 8.6, 6.74]], "O": [[0.46, 10.06, 4.04], [6.9, 5.48, 8.95], [2.8, 3.29, 0.42], [0.26, 4.35, 0.17], [2.74, 2.5, 4.11], [5.12, 2.51, 4.91], [3.82, 6.53, 7.09], [3.19, 10.4, 4.26], [1.85, 5.01, 5.7], [8.38, 4.99, 0.49], [9.92, 5.2, 5.39], [6.4, 10.0, 1.6], [0.92, 6.78, 10.55], [9.51, 4.6, 8.28], [7.5, 3.43, 5.5], [1.91, 4.64, 8.79], [8.63, 8.34, 6.82], [8.79, 1.4, 3.82], [8.16, 0.21, 6.35], [6.98, 6.81, 4.01], [6.14, 8.42, 9.48], [3.13, 1.14, 1.95], [8.14, 4.05, 2.93], [1.1, 9.22, 1.79], [2.74, 1.53, 8.88], [0.1, 1.53, 9.01], [0.46, 1.91, 0.92], [10.68, 10.31, 7.04]], "Sc": [[0.42, 5.03, 7.11], [9.82, 5.8, 9.96], [0.68, 5.63, 3.78], [9.29, 1.25, 7.77], [6.59, 1.52, 5.99], [6.2, 3.72, 3.55], [7.71, 8.98, 0.13], [1.34, 2.83, 9.82], [6.36, 8.71, 3.18], [4.52, 1.75, 0.65], [8.72, 6.92, 5.14]]}}, "density": {"method": "The volume that VASP's r²SCAN+rVV10 gave after the learned potential's quench.", "known_error": "It was 4% from the measured density (root mean square) in 45 oxide glasses and dense films.", "g_per_cm3": 8.06}, "thermal_conductivity": {"method": "Calculated by the harmonic theory of Allen and Feldman, in r²SCAN+rVV10 without spin, by our plane-wave PAW DFT code. That relaxed the cell's atoms again at its volume, to 0.003 eV/Å, and found its force constants by perturbation theory, at 500 eV and Γ. They were interpolated to 4×4×4 wavevectors, with the long-ranged forces of the Born charges. A mode's diffusivity sums its couplings to the others by the heat flux, and we gave that sum's delta function a Gaussian's standard deviation of 1.2 meV, which is four spacings of the lower half of the modes. The modes have Bose–Einstein statistics, and the structure is frozen at every temperature. Anharmonicity, the long free paths of sound waves, any electrons' heat and a film's interfaces are left out.", "known_error": "It usually reads low, and it failed its check on films. For about 55 bulk oxide glasses at room temperature, it gave a median 0.8 of the measured value, and 0.65 to 1.1 for eight in ten. About a quarter of those were measured as diffusivities, which we multiplied by our own heat capacities. For 19 oxide and nitride films the median was 0.8 too, but that range was 0.5 to 1.6, and it predicted the changes between one laboratory's films no better than assuming none. In–Zn and In–Ga–Zn oxides read 0.45 to 0.75, and no oxide of Hf or Zr could be checked. Other temperatures are nearly unchecked, and the cold values can be much lower still, as Si₃N₄'s was at 100 K.", "at_300_k_w_per_m_k": 0.769, "along_x_y_and_z_at_300_k_w_per_m_k": [0.745, 0.751, 0.81], "by_temperature_w_per_m_k": {"100 K": 0.371, "150 K": 0.514, "200 K": 0.626, "250 K": 0.709, "300 K": 0.769, "400 K": 0.844, "500 K": 0.887, "600 K": 0.912}}, "dielectric_response": {"method": "Perturbation theory in r²SCAN+rVV10 by our DFT code, on a shifted 2×2×2 mesh, with the ions' part from the harmonic modes at Γ. One soft mode can dominate that part in a cell.", "known_error": "These weren't themselves checked against measurements. In 356 oxide cells both constants were a median 2% above those of a method in VASP, whose static constant erred by about 25% against measured oxides. That one was 1.6 to 1.8 times too high for five of nine films with much La or Zr, and only 0.4 to 0.6 of the four highest measured constants, those of Nb₂O₅, SrTa₂O₆, LaLuO₃ and a bismuth borate.", "electronic_dielectric_constant": 5.8, "static_dielectric_constant": 22.9, "mean_born_charges_e": {"Al": 2.88, "Hf": 4.73, "N": -3.3, "O": -2.66, "Sc": 3.76}}, "notes_on_the_results": {"remarks": ["3 of the 6 melts showed Bragg peaks at first, and ended amorphous only when cooled again, faster."]}, "run_times": ["r²SCAN+rVV10 relaxation, perturbation theory with a field and Allen–Feldman sums in our DFT code (96 atoms): 823 s on 16 vCPUs (AMD EPYC)."]}